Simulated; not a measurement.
{"formula": "LaCu3S3", "space_group": "R-3", "property": "band gap", "method": {"name": "HSE06, without phonons or spin–orbit coupling, but for the values that name the coupling", "program": "dft", "known_error": "In our tests on 80 compounds of Cu or Ag, HSE06 missed the measured gap by 0.35 eV on average, and was usually too narrow."}, "notes": ["Coordinates of k are in the reciprocal axes of the conventional cell."], "structure": {"cell": {"a": 6.753, "c": 20.017}, "sites": [["La", "6c", 0, 0, 0.1665], ["Cu", "18f", -0.0002, 0.3397, 0.6244], ["S", "18f", 0.0004, 0.3307, 0.4106]], "relaxed_in": "r²SCAN", "starting_structure": "a calculated one, made by putting other elements into a structure from the Materials Project or the Crystallography Open Database and relaxing it with the learned potential PET-OMat"}, "values": {"band_gap_eV": 2.01, "gap_type": "indirect", "valence_top_at": "Γ", "conduction_bottom_at": "zone-boundary point k = (0.5, 0, 0.5)", "least_direct_gap_eV": 2.36, "least_direct_gap_at": "Γ", "band_gap_with_spin_orbit_eV": 1.99}, "ground_state": {"method": "r²SCAN", "program": "dft", "energy_above_hull_meV_per_atom": 38, "band_gap_eV": 1.41, "magnetic_order": "none"}, "notes_on_the_results": {"notes": ["The gap with spin–orbit coupling is HSE06's, less the 0.02 eV that the coupling takes from the gap in r²SCAN on this structure."]}, "run_times": {"this_property": ["HSE06 single point (14 atoms, 4×4×4 k-mesh): 24 s on 16 vCPUs (AMD EPYC).", "r²SCAN+SOC single point with band energies (14 atoms, 50 k-points, with a search for the band edges over many further k-points): 14 s on 16 vCPUs (AMD EPYC).", "Together these used 10 vCPU-minutes.", "Of these, the runs added for a study of the band edges with spin–orbit coupling (methods run: r²SCAN+SOC) used 3.7 vCPU-minutes.", "A calculation may also rest on runs that weren't added for it."]}}